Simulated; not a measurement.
{"formula": "Cs2NaScCl6", "space_group": "Fm-3m", "property": "band gap", "method": {"name": "HSE06, without phonons or spin–orbit coupling, but for the values that name the coupling", "program": "dft"}, "structure": {"cell": {"a": 10.406}, "sites": [["Cs", "8c", 0.25, 0.25, 0.25], ["Na", "4a", 0, 0, 0], ["Sc", "4b", 0.5, 0.5, 0.5], ["Cl", "24e", 0.2613, 0, 0]], "relaxed_in": "r²SCAN+rVV10", "starting_structure": "a calculated one from the Materials Project"}, "values": {"band_gap_eV": 5.54, "gap_type": "direct", "valence_top_at": "Γ", "conduction_bottom_at": "Γ", "least_direct_gap_eV": 5.54, "band_gap_with_spin_orbit_eV": 5.51}, "ground_state": {"method": "r²SCAN+rVV10", "program": "dft", "energy_above_hull_meV_per_atom": 0, "band_gap_eV": 4.4, "magnetic_order": "none"}, "notes_on_the_results": {"notes": ["The gap with spin–orbit coupling is HSE06's, less the 0.03 eV that the coupling takes from the gap in r²SCAN on this structure."], "on_the_method": {"known_error": "In our tests on ten ionic halides to which it gave 4 to 6 eV, HSE06 was 1.1 to 2.6 eV narrower than the measured band gap."}}, "run_times": {"this_property": ["HSE06 single point with band energies (10 atoms, 16 k-points, bands at 2 k-points): 8 s on 16 vCPUs (Intel Xeon).", "r²SCAN single point, 2 runs (10 atoms): 6 s (5×5×5 k-mesh) and 7 s (3×3×3 k-mesh) on 4 vCPUs (Intel Xeon).", "r²SCAN single point with band energies, 2 runs (10 atoms, 3×3×3 k-mesh): 6 s (bands at 8 k-points) and 12 s (bands at 21 k-points) on 4 vCPUs (Intel Xeon).", "r²SCAN+SOC single point with band energies (10 atoms, 3×3×3 k-mesh, with a search for the band edges over many further k-points): 7 s on 16 vCPUs (Intel Xeon).", "Together these used 6.1 vCPU-minutes.", "Of these, the runs added for a study of the band edges with spin–orbit coupling (methods run: r²SCAN, r²SCAN+SOC) used 3.9 vCPU-minutes.", "A calculation may also rest on runs that weren't added for it."]}}